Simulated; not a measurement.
{"formula": "BaAg(CO3)2", "space_group": "C2/c", "property": "lattice thermal conductivity", "of": {"temperature_K": 300}, "method": {"name": "the phonons' Boltzmann equation with three-phonon, four-phonon and isotope scattering but none by spins, and wave-like tunnelling between branches, on forces from r²SCAN", "program": "The DFT code, phono3py 4.13 and FourPhonon 1.3, with our own scripts for the force constants", "known_error": "In our tests near 300 K, some in PBEsol, crystals that were too anharmonic for this method or had imaginary modes came out at 0.3 to 4 times the measured value."}, "notes": ["The crystal is taken as perfectly ordered, and any mixing of its elements on one kind of site, as in a solid solution, would usually lower the conductivity, and greatly if their masses differ widely.", "The forces are those of the antiferromagnetic state that was calculated, at 0 K. Heat that the spins carry is left out, and so is their scattering of phonons. That scattering would lower the lattice's part, above all where the spins are disordered. In our test at 300 K, MnF₂, MnO and MnTe, and NiO and Fe₂O₃ with a U, came out at 0.7 to 1.4 times their measured conductivities, but Cr₂O₃ at 3.4 times.", "An element's sites are numbered in the order in which the structure lists them.", "Wavevectors q are in the reciprocal axes of the conventional cell.", "The remaining notes are on the crystal's structure and ground state.", "r²SCAN can choose the wrong magnetic order, or give one to a crystal that really has none."], "caution": "Some of these results are doubtful; see the notes after them.", "values": {"conductivity_W_per_m_K": null}, "structure": {"cell": {"a": 8.801, "b": 9.306, "c": 6.507, "beta": 104}, "sites": [["Ag", "4e", 0, 0.1065, 0.25], ["Ba", "4e", 0, 0.6662, 0.25], ["C", "8f", 0.2224, 0.3682, 0.3239], ["O", "8f", 0.1383, 0.5775, -0.0655], ["O", "8f", 0.1383, 0.0863, 0.6731], ["O", "8f", 0.1776, 0.2566, 0.201]], "relaxed_in": "r²SCAN", "starting_structure": "a calculated one from the Alexandria database"}, "ground_state": {"method": "r²SCAN", "program": "dft", "energy_above_hull_meV_per_atom": 34, "magnetic_order": "antiferromagnetic"}, "notes_on_the_results": {"notes": ["The conductivity isn't settled, since the calculation gives its phonons a mean width of 8.7% of their frequencies, which is too wide for the method, whose limit is 8%. That width may be the method's error, since the crystal has stiff bonds, with phonons up to 1534 cm⁻¹, and where such bonds swing, as in a molecular ion, this method can overstate four-phonon scattering. Without four-phonon scattering, whose calculated rates are unsure once they are so high, the mean width would be 4.2%. The fitted force constants give no imaginary phonon.", "The solution itself came to 0.86 W/(m K), as a mean over directions. That and the figures below may be far off, and count as no values. In our tests, crystals that were too anharmonic mostly came out at 0.4 to 0.9 times their measured conductivities, but CuI at 4 times. The force constants were fitted to the forces in 36 randomly displaced supercells, without the long-range forces of Born charges, which couldn't be calculated.", "By direction, the solution came to 1.10 W/(m K) along a, 0.88 along b and 0.68 along c, and its principal values are 0.60, 0.88 and 1.11. The lowest lies 9° from the normal to a and b.", "The heat capacity is 2.13 MJ/(m³ K). In displacements as large as classical thermal motion's, the cubic forces are 14% of the harmonic ones. The strongest bonds set that figure, which says little of a loosely held atom. Over all the modes, most of which carry little heat, the phonons' widths are on average 8.7% of their frequencies, and would be 4.2% without four-phonon scattering. Four-phonon collisions make 37% of the scattering of those that carry the heat.", "Half of the heat is carried by phonons below 41 cm⁻¹, and nine tenths below 217, in a spectrum that reaches 1534 and whose widest gap runs from 305 to 656. Half is carried by free paths of over 5.7 nm, in modes that hold 0.99% of the heat capacity. Half is carried by phonons that are faster than 1.9 km/s, and half by those that live longer than 2.6 ps. These medians follow whichever modes still carry the heat, so more scattering can raise them.", "By frequency, in steps of 50 cm⁻¹ from zero, the shares of the heat are 61, 20, 5, 2, 3 and 6%, with 3% above 300. By branch, counted from the lowest at each wavevector, the first 6 carry 23, 27, 18, 3, 3 and 2%, and the other 54 together 25%.", "These are the 8 modes with the largest shares of the heat on this mesh of 350 wavevectors, each with its number of equivalent wavevectors, its frequency, speed and lifetime, and their joint share: branch 3 at q = (0, 1/5, 1/7), ×4, 41 cm⁻¹, 3.8 km/s, 4.1 ps, 3.0%; branch 3 at q = (0, 0, 1/7), ×2, 26 cm⁻¹, 3.4 km/s, 8.4 ps, 2.9%; branch 1 at q = (0, 0, 1/7), ×2, 14 cm⁻¹, 1.9 km/s, 27 ps, 2.9%; branch 3 at q = (0, 1/5, 0), ×2, 33 cm⁻¹, 4.4 km/s, 5.0 ps, 2.8%; branch 2 at q = (1/5, 1/5, 0), ×4, 25 cm⁻¹, 2.4 km/s, 7.5 ps, 2.3%; branch 2 at q = (1/5, 1/5, 1/7), ×4, 29 cm⁻¹, 2.2 km/s, 10 ps, 2.2%; branch 2 at q = (0, 0, 1/7), ×2, 15 cm⁻¹, 2.5 km/s, 10 ps, 1.9%; branch 1 at q = (0, 1/5, 1/7), ×4, 19 cm⁻¹, 1.9 km/s, 10 ps, 1.8%. The modes nearest Γ also stand for the longer waves that the mesh misses, so their shares, and those of the lowest frequencies, depend on the mesh. The four-phonon rates are sampled at random, so the lifetime and share of a mode that is scattered mostly that way can be far off.", "It would be 49% higher without four-phonon scattering, 1% higher with one isotope of each element, and the same by relaxation times, which treat every collision as resisting the flow. Tunnelling between modes gives 36% of it, or 0.31 W/(m K), which is left out of the shares of the heat above. Our own correction for the longest sound waves, which phono3py's mesh samples poorly, gives 10% of the conductivity. In grains of 100 nm, whose walls scatter every phonon, it is 0.81 W/(m K), or 94% as much. That includes 0.31 W/(m K) of tunnelling, which was calculated again with the walls' scattering added to the modes' widths. Of the heat in those grains, tunnelling aside, half is carried below 46 cm⁻¹ and nine tenths below 234, and the lowest three branches carry 64%. With tunnelling, the conductivity within such a grain is 1.04 W/(m K) along a, 0.83 along b and 0.62 along c. Tunnelling isn't calculated again for the mean values without four-phonon scattering and with one isotope of each element, but is held at 0.31 W/(m K).", "By the fitted force constants, the lowest optical mode at Γ is 54 cm⁻¹, moving the atoms mostly along c, with 54% of its kinetic energy on Ag, 27% on O (19% on O2) and 18% on Ba; and the lowest mode of the waves that double the cell, at q = (1/2, 1/2, 0), is 38 cm⁻¹, moving the atoms mostly along c, with 71% of its kinetic energy on Ba and 19% on O. Under 40 cm⁻¹ the fit can be off by tens of cm⁻¹, and can hide a weak instability. A mode can be low because its atoms are heavy, so these shares needn't show which atom is held most loosely.", "At 300 K its phonons are strongly damped. Heat then also shifts their frequencies, which is left out, and can change the value by a third or more. The widths and the four-phonon share may be too high, and the conductivity too low, since the crystal has stiff bonds, with phonons up to 1534 cm⁻¹, and where such bonds swing, as in a molecular ion, this method can overstate four-phonon scattering.", "A separate calculation of its harmonic spectrum, by frozen waves, found no imaginary mode at its own wavevectors.", "The remaining notes are on the crystal's structure and ground state.", "The crystal's relaxation moved far from the starting structure.", "Without a U, the gap in r²SCAN of a compound with moments on an open d shell can be several times too narrow."]}, "run_times": {"this_property": ["Drawing of randomly displaced supercells: 4 s on 4 vCPUs (Intel Xeon).", "r²SCAN single point, 40 runs (spin-polarised): from 42 s (160 atoms, 3 k-points) to 3.5 min (200 atoms, 9 k-points) on 16 vCPUs (AMD EPYC), summing to 48 min.", "PBEsol+U single point, 2 runs (40 atoms, 20 k-points, spin-polarised): 29 to 35 s each on 4 vCPUs (AMD EPYC).", "PBEsol+U single point, 2 runs: 17 s (20 atoms, 392 k-points) and 41 s (40 atoms, 192 k-points) on 16 vCPUs (AMD EPYC).", "PBEsol+U search for the lowest filling of the orbitals (40 atoms, 6 k-points, spin-polarised, light settings): 25 s on 4 vCPUs (AMD EPYC).", "PBEsol+U relaxation, 3 runs (40 atoms): from 28 s (80 k-points, 2 steps) to 72 s (40 k-points, spin-polarised, 14 steps) on 16 vCPUs (AMD EPYC), summing to 2.6 min.", "PBEsol+U single point with band energies, 3 runs (20 atoms, 392 k-points): from 15 s (bands at 26 k-points) to 23 s (bands at 266 k-points) on 16 vCPUs (AMD EPYC), summing to 54 s.", "phono3py and FourPhonon, phonon Boltzmann transport with three-phonon scattering and randomly sampled four-phonon processes, after a fit of force constants to given forces (20 atoms, 350 three-phonon q-points): 6.0 min on 16 vCPUs (AMD EPYC).", "Together these used 16 vCPU-hours."]}}